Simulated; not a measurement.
{"formula": "PrCoAl4", "space_group": "Pmma", "property": "Bader charges", "method": {"name": "r²SCAN, with Bader's analysis of the density", "program": "our DFT code", "known_error": "In our tests on ten compounds of lanthanides with 4f in the core, our DFT code's charge on the lanthanide was 0.03 to 0.08 e higher than VASP's, and no other element's differed by more."}, "notes": ["Sites are numbered by element in the order of the structure's list, and are given only where an element's atoms differ by 0.05 e or more.", "A Bader charge is not an oxidation state: in a salt it's usually smaller, and in an alloy it also counts how the atoms share the space.", "Our own script averages the atoms' charges, and gives any maximum of the density on a bond between two like atoms of a non-metal or metalloid to those atoms.", "Electrons between the atoms, as in an electride, count as an atom's unless the density has a maximum there.", "The remaining notes are on the crystal's structure and ground state.", "Pr is calculated as trivalent, with its 4f electrons held in the core, so their moment and levels are left out. Its PAW file is pslibrary's, regenerated with an added f projector that was set by agreement with VASP.", "r²SCAN puts the magnetic metals Cr, Fe and Co too low in energy beside many of their compounds, so one that has been made can seem unstable, most of all where that element is among its competing phases."], "caution": "The crystal's structure or ground state is in some doubt; see the notes after the results.", "structure": {"cell": {"a": 7.661, "b": 4.02, "c": 6.911}, "sites": [["Pr", "2e", 0.25, 0, 0.3855], ["Co", "2e", 0.25, 0, 0.8194], ["Al", "2a", 0, 0, 0], ["Al", "2f", 0.25, 0.5, 0.0414], ["Al", "4j", 0.0718, 0.5, 0.7053]], "relaxed_in": "r²SCAN", "starting_structure": "a calculated one from the Materials Project"}, "values": {"mean_charges_e": {"Pr": 1.24, "Co": -4.24, "Al": 0.75}, "charges_of_unlike_sites_e": {"Al1": 1.4, "Al2": 0.65, "Al3": 0.47}, "mean_basin_volumes_Å3": {"Pr": 21.6, "Co": 30.4, "Al": 13.6}}, "ground_state": {"method": "r²SCAN", "program": "our DFT code", "energy_above_hull_meV_per_atom": 3, "magnetic_order_without_4f_moments": "none"}, "notes_on_the_results": {"notes": ["The remaining notes are on the crystal's structure and ground state.", "Learned potentials relaxed some other structures of this formula and put them higher, and DFT didn't calculate them, so one may still be lower."]}, "run_times": {"this_property": ["Our DFT code, r²SCAN single point with Bader charges (12 atoms, 450 k-points): 24 s on 16 vCPUs (AMD EPYC)."]}}